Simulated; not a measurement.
{"compound": "C10H24Cl2N6Si", "formula": "C10H24Cl2N6Si", "g_per_mol": 327.3, "smiles": "CN(C)C(=N[Si](Cl)(Cl)N=C(N(C)C)N(C)C)N(C)C", "crystal": "This packing is hypothetical. The start is the measured structure of C10H24Cl2GeN6 (at 100 K, Chen et al., 2010, doi:10.1021/om900801w; COD 4063493), with its Ge replaced by Si. A real crystal of the compound, if there is one, may pack or join in another way, which would probably make it less volatile. As it's used here, it's in P2_1/c and is made of molecules, with 4 C10H24Cl2N6Si in a primitive cell.", "method": "Plane-wave PAW DFT in VASP 6.6.1, at 520 eV, without spin–orbit coupling. rev-vdW-DF2 relaxed the crystal, with its cell and in its starting symmetry unless a mode at Γ proved clearly unstable, and the free molecule. r²SCAN-D4, r²SCAN+rVV10 and, in all but the dearest crystals, PBE0-D4 are single points on those structures. The compound is taken to stay this crystal and to evaporate whole: melting, other crystal forms, the loss of a ligand and decomposition weren't calculated, so a value doesn't show that it can be sublimed. Each molecule is in a cube that keeps it over 9 Å from its images, with a dipole correction. The crystal's k-mesh is 2×2×1 for its energies, in a primitive cell of 10.0×11.5×14.5 Å, and repeats over at least 10.5 Å for its relaxation. PBE0's exact exchange is cut off at 7 Å in both phases. No larger or smaller molecule was tried in the vapour. Its vibrations weren't calculated, so it has no vapour pressure, and the crystal's stability is untested.", "known_errors": ["In a check against measurements, rev-vdW-DF2 met our marks for enthalpies and temperatures, but missed our mark for changes between like compounds. They're mostly halides, carbonyls, cyclopentadienyls and β-diketonates, with no amide or alkoxide. Some vibrations, single points and gases' shapes were redone after its first scores.", "On 69 measured crystals the enthalpy's mean error was 13% in rev-vdW-DF2, 13% in r²SCAN-D4, 19% in r²SCAN+rVV10 and 11% in PBE0-D4, with biases of +8%, +3%, +17% and +3%. Part of that is the measurements', as two of one compound differ by 13% on average, in the 39 that have several. In rev-vdW-DF2 the change between 92 like pairs was off by 14 kJ/mol (81% of its mean size), with the right sign in 40 of the 53 changes of 10 kJ/mol or more.", "On 29, the kelvins at which a measured pressure is reached were off by 8%, 12%, 8% and 12%, in that order of methods, and the pressures by a mean 1.0, 1.6, 1.0 and 1.7 powers of ten. For the 16 metal-organics, hypothetical packings included, log10 of the calculated pressure over the measured one averaged +1.2, +1.9, +0.1 and +2.4, and 9 M(acac)3's entropies of sublimation were 12 to 20% too high, which r²SCAN+rVV10's high enthalpies offset.", "Hypothetical packings were off by 24% in 25 enthalpies and 15% in 6 temperatures, in rev-vdW-DF2. The worst temperature, ZrBr4's, was off by -44%.", "A second DFT program, our DFT code, repeated 44 early crystals' static energies on the same structures. It differed by a mean 1.5% in r²SCAN+rVV10, but was always lower in rev-vdW-DF2: by 4 to 7% for compounds with carbon, and by up to 18% for halides.", "In small crystals, 680 eV (six tested) or finer grids (five) moved the static energies by 0.6% at most. Another 3 Å on the least vacuum and the mesh's least repeat (eleven) moved them by up to 0.3%, or 2% in SbI3. A larger cell for the vibrations moved six crystals' entropies by up to 1.6%, and their lowest optical modes by up to 7%, but in 39 whose first cell had forces of over 0.04 eV/Å it moved the entropy by up to 6%, and in 17 of those a low mode by 10 to 58%. ", "For a random 30 early molecules of over 35 atoms, a longer search of the gas's shapes, from another seed, gained at most 0.6 kJ/mol (0.3% of the static energy). "], "spin": {"net_unpaired_electrons": "0", "about": "No other spin of the crystal's own molecule was calculated."}, "sublimation": [{"change": "C10H24Cl2N6Si, crystal → C10H24Cl2N6Si, gas", "static_energy_kJ_per_mol": {"rev-vdW-DF2": 140.9, "r²SCAN-D4": 126.1, "r²SCAN+rVV10": 141.9, "PBE0-D4": 123.0, "range": "18.9 kJ/mol, 14% of their mean size"}, "enthalpy_at_298_K_kJ_per_mol_guessed_as_2RT_less": {"rev-vdW-DF2": 136.0, "r²SCAN-D4": 121.2, "r²SCAN+rVV10": 137.0, "PBE0-D4": 118.0, "range": "19.0 kJ/mol, 15% of their mean size"}}], "parts_of_the_first_static_energy_kJ_per_mol": {"parting_the_rigid_molecules_in_rev-vdW-DF2": 152.7, "their_relaxing_in_the_gas_in_rev-vdW-DF2": -11.8, "the_D4_term_of_r²SCAN-D4": 73.9, "the_D4_term_of_PBE0-D4": 121.9}, "in_rev-vdW-DF2": {"mean_bonds_Å": {"relaxed_crystal": {"Si–Cl": 2.128, "Si–N": 1.665}, "gas": {"Si–Cl": 2.105, "Si–N": 1.674}}, "crystal": {"density_g_per_cm3": 1.31, "short_contacts_between_molecules_Å": {"N···H": 2.48, "Cl···H": 2.71, "Si···H": 3.16}, "space_group": "P2_1/c", "hall_symbol": "-P 2ybc", "cell_Å_and_degrees": [10.031, 11.506, 16.563, 90.0, 119.772, 90.0], "fractional_sites": "Cl 0.9405 0.7754 0.3789; Cl 0.6726 0.8110 0.1558; Si 0.7291 0.8629 0.2922; N 0.7491 0.0069 0.2992; N 0.5908 0.8181 0.3126; N 0.0039 0.0666 0.3415; N 0.8461 0.1840 0.3720; N 0.4784 0.7573 0.3985; N 0.6166 0.6223 0.3642; C 0.8629 0.0807 0.3365; C 0.5649 0.7344 0.3564; C 0.1469 0.0856 0.4281; C 0.0177 0.0002 0.2716; C 0.7208 0.2002 0.3913; C 0.9287 0.2893 0.3748; C 0.3630 0.6762 0.3941; C 0.4528 0.8772 0.4144; C 0.6510 0.5471 0.4427; C 0.6500 0.5714 0.2960; H 0.1243 0.1269 0.4799; H 0.2269 0.1404 0.4173; H 0.2027 0.0006 0.4565; H 0.9047 0.9918 0.2087; H 0.0640 0.9121 0.2963; H 0.0956 0.0469 0.2536; H 0.6716 0.1151 0.3915; H 0.6296 0.2554 0.3377; H 0.7650 0.2425 0.4597; H 0.9959 0.2748 0.3398; H 0.0069 0.3180 0.4470; H 0.8446 0.3593 0.3384; H 0.3654 0.5952 0.3601; H 0.2474 0.7152 0.3522; H 0.3807 0.6578 0.4641; H 0.5472 0.9317 0.4208; H 0.4460 0.8821 0.4789; H 0.3441 0.9116 0.3565; H 0.6454 0.5958 0.4978; H 0.7692 0.5128 0.4711; H 0.5717 0.4723 0.4218; H 0.6110 0.6294 0.2359; H 0.5886 0.4879 0.2717; H 0.7748 0.5570 0.3264"}, "gas": {"C10H24Cl2N6Si": {"search": "The learned potential OrbMol-v2 relaxed 40 shaken starts, with any groups turned, and no other isomer tried. DFT relaxed the shape that it has in the crystal's start, and the potential's lowest. The second ended lower, by 4.5 kJ/mol.", "dipole_D": 4.04, "structure_Å": "Cl -1.238 -2.228 0.167; Cl 0.720 -0.917 -2.182; Si -0.157 -0.493 -0.310; N 0.996 -0.194 0.871; N -1.280 0.731 -0.495; N 1.959 -2.173 1.788; N 1.742 -0.239 3.068; N -2.776 2.133 -1.585; N -0.492 2.513 -1.864; C 1.533 -0.859 1.846; C -1.480 1.738 -1.280; C 1.785 -3.096 2.898; C 2.246 -2.797 0.508; C 1.085 1.035 3.307; C 2.960 -0.450 3.838; C -3.157 3.539 -1.592; C -3.854 1.223 -1.231; C -0.612 3.043 -3.212; C 0.854 2.525 -1.318; H 1.102 -3.909 2.594; H 1.342 -2.577 3.755; H 2.743 -3.552 3.209; H 2.484 -2.027 -0.235; H 1.393 -3.391 0.135; H 3.115 -3.466 0.625; H 0.101 1.038 2.827; H 1.671 1.881 2.899; H 0.971 1.178 4.393; H 3.572 0.472 3.831; H 3.553 -1.258 3.396; H 2.738 -0.703 4.889; H -2.265 4.176 -1.585; H -3.755 3.774 -0.691; H -3.765 3.786 -2.479; H -4.144 1.323 -0.168; H -3.534 0.188 -1.398; H -4.729 1.449 -1.861; H 0.171 2.599 -3.853; H -0.489 4.142 -3.236; H -1.591 2.785 -3.632; H 0.841 2.169 -0.280; H 1.244 3.557 -1.344; H 1.538 1.879 -1.897"}}}, "run_times": ["r²SCAN single point on a molecule, to choose its spin, in VASP (43 atoms): 65 s on 16 vCPUs (Intel Xeon).", "rev-vdW-DF2 relaxation of a crystal and its cell in VASP (172 atoms): 1,071 s on 16 vCPUs (AMD EPYC).", "single points on a crystal, up to r²SCAN+rVV10, in VASP (172 atoms): 626 s on 16 vCPUs (AMD EPYC).", "single points on a crystal, up to PBE0, in VASP (172 atoms): 4,272 s on 16 vCPUs (AMD EPYC).", "rev-vdW-DF2 single point on a molecule in its crystal's shape, in VASP (43 atoms): 120 s on 16 vCPUs (AMD EPYC).", "a search of a molecule's shapes, with the learned potential OrbMol-v2 (43 atoms): 135 s on 8 vCPUs (AMD EPYC).", "rev-vdW-DF2 relaxation of a molecule in VASP, 2 runs (43 atoms): 928 to 2,339 s each on 16 vCPUs (AMD EPYC).", "single points on a molecule, up to r²SCAN+rVV10, in VASP (43 atoms): 433 s on 16 vCPUs (AMD EPYC).", "single points on a molecule, up to PBE0, in VASP (43 atoms): 603 s on 16 vCPUs (AMD EPYC)."]}